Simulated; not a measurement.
{"formula": "Rb2Zn3(SeO3)4", "space_group": "P2_1/c", "property": "relaxed structure and ground state", "method": {"name": "r²SCAN+D4", "program": "dft", "in_general": "The crystal is relaxed with density functional theory in a plane-wave PAW code, using r²SCAN+D4, with spin. That is r²SCAN, a meta-GGA functional, with the D4 correction for dispersion forces. DFT starts from a learned potential's guess (PET-MAD or PET-OMat) where that lies near the starting structure, and from the starting structure too where the guess goes far. A few collinear magnetic orders are tried wherever a moment survives, and the relaxation keeps the starting symmetry unless such an order lowers it. All this is at 0 K, for perfectly ordered crystals, without zero-point energy, spin–orbit coupling or a Hubbard U. D4 adds an attraction between pairs of atoms, whose strength goes by their elements, their numbers of neighbours and their estimated charges, and a term for triples. For many elements the pairs' strength can change abruptly with the number of neighbours, which put steps of up to 40 meV per atom in the energies of their measured crystals as we scaled the cells. Such steps turned up with Be, Na, Mg, K, Ca, Cr, Mn, Fe, Co, Ni, Rb, Sr, Tc, Ru, Pd, In, Sn, Cs, Ba, Eu, Re, Os, Tl and Pb, though seldom with some of them. Smaller ones, of up to about 7 meV per atom, also turned up with some of the other elements, most often Mo and W."}, "notes": ["The dispersion term of r²SCAN+D4 can change abruptly with an atom's number of neighbours. As we scaled measured crystals' cells, this put steps of up to 11 meV per atom in the energies of some with Rb. We didn't check this crystal or its elements' references for such a step. One could make its cell and energy wrong."], "values": {"volume_Å3_per_atom": 17.13, "density_g_per_cm3": 4.04, "formation_energy_eV_per_atom": -1.348, "band_gap_eV": 4.59, "least_direct_gap_eV": 4.61, "magnetic_order": "none"}, "structure": {"cell": {"a": 14.083, "b": 6.999, "c": 14.644, "beta": 94.33}, "sites": [["Rb", "4e", 0.001, 0.1314, 0.3365], ["Rb", "4e", 0.4949, 0.6621, 0.1713], ["Zn", "4e", 0.1068, 0.1589, 0.0776], ["Zn", "4e", 0.2594, 0.1054, 0.772], ["Zn", "4e", 0.3862, 0.1247, 0.0788], ["Se", "4e", 0.1181, 0.6183, 0.404], ["Se", "4e", 0.2458, 0.5548, 0.7265], ["Se", "4e", 0.2558, 0.0035, 0.5536], ["Se", "4e", 0.384, 0.6749, 0.4064], ["O", "4e", 0.013, 0.7252, 0.3685], ["O", "4e", 0.0799, 0.0872, 0.9494], ["O", "4e", 0.1437, 0.074, 0.5723], ["O", "4e", 0.1494, 0.5463, 0.2997], ["O", "4e", 0.1776, 0.5623, 0.6254], ["O", "4e", 0.2016, 0.1436, 0.2757], ["O", "4e", 0.3037, 0.2027, 0.5091], ["O", "4e", 0.3097, 0.5018, 0.1619], ["O", "4e", 0.3544, 0.0241, 0.1986], ["O", "4e", 0.3729, 0.0421, 0.8542], ["O", "4e", 0.4057, 0.6194, 0.5185], ["O", "4e", 0.4929, 0.7502, 0.3779]], "relaxed_in": "r²SCAN+D4", "starting_structure": "a measured one from the Crystallography Open Database", "before_relaxation": {"space_group": "P2_1/c", "cell": {"a": 14.063, "b": 7.103, "c": 14.608, "beta": 94.31}, "sites": [["Rb", "4e", 0.0001, 0.1315, 0.339], ["Rb", "4e", 0.4964, 0.6597, 0.1673], ["Zn", "4e", 0.1052, 0.1591, 0.0758], ["Zn", "4e", 0.2582, 0.101, 0.7702], ["Zn", "4e", 0.3867, 0.1257, 0.0782], ["Se", "4e", 0.1187, 0.6181, 0.4045], ["Se", "4e", 0.2446, 0.5437, 0.7274], ["Se", "4e", 0.2556, 0.0068, 0.552], ["Se", "4e", 0.383, 0.6713, 0.4061], ["O", "4e", 0.016, 0.7262, 0.3717], ["O", "4e", 0.0794, 0.0836, 0.9475], ["O", "4e", 0.145, 0.0764, 0.5702], ["O", "4e", 0.1504, 0.5539, 0.3008], ["O", "4e", 0.1774, 0.5582, 0.6274], ["O", "4e", 0.2006, 0.15, 0.2735], ["O", "4e", 0.3058, 0.1983, 0.5095], ["O", "4e", 0.308, 0.5044, 0.1594], ["O", "4e", 0.3518, 0.0324, 0.1998], ["O", "4e", 0.3717, 0.0399, 0.8534], ["O", "4e", 0.4045, 0.6162, 0.5178], ["O", "4e", 0.4908, 0.7456, 0.3788]]}}, "measured": ["The calculation began from the structure of COD 1560652 (Lü et al., Journal of Solid State Chemistry, 2016, doi:10.1016/j.jssc.2016.09.031)."], "notes_on_the_results": {"notes": ["Relaxed Rb₂Zn₃(SeO₃)₄: space group P2_1/c, 84 atoms in the primitive cell, 17.13 Å³ per atom, 4.04 g/cm³", "Neighbours: Rb1 and Rb2 have 7 O at 2.75 to 3.38 Å [1 more O at 3.59 to 3.64 Å]. Zn1, Zn2 and Zn3 have 4 O at 1.92 to 1.98 Å [ZnO₄, with angles of 92 to 131°]. Se1, Se2, Se3 and Se4 have 3 O at 1.69 to 1.71 Å [SeO₃ trigonal pyramid]. O1 and O12 have 1 Se at 1.70 Å, 1 Zn at 1.97 to 1.98 Å (Se–O–Zn 122 to 124°) and 2 Rb at 2.88 to 3.09 Å. O2, O3, O4, O6, O8, O10 and O11 have 1 Se at 1.69 to 1.71 Å, 1 Zn at 1.94 to 1.98 Å (Se–O–Zn 121 to 128°) and 1 Rb at 2.75 to 3.03 Å. O5 has 1 Se at 1.70 Å, 1 Zn at 1.94 Å (Se–O–Zn 122°) and 1 Rb at 3.38 Å. O7 has 1 Se at 1.70 Å and 1 Zn at 1.92 Å (Se–O–Zn 124°). O9 has 1 Se at 1.70 Å, 1 Zn at 1.97 Å (Se–O–Zn 127°) and 2 Rb at 2.91 and 3.26 Å. The shortest Rb–Se distance is 3.79 Å, Rb–Zn 3.79 Å and Zn–Zn 3.81 Å.", "DFT ends in this structure both from the starting structure and from a learned potential's guess.", "Formation energy: −1.348 eV per atom, from bcc Rb (space group Im-3m), hcp Zn (space group P6_3/mmc), trigonal Se (space group P3_121) and O₂ molecules.", "Magnetism: no moments survive from a start with parallel spins.", "Band gap (r²SCAN+D4): 4.59 eV, indirect, from Γ to a point near k = (0.29, 0.03, −0.21). At their nearest, the two edges' k-points lie 0.16 Å⁻¹ apart. The least direct gap is 4.61 eV, at Γ. Here k is in the reciprocal axes of the conventional cell."]}, "run_times": {"this_calculation": ["The learned potential PET-MAD, first guess at the structure, which DFT may not use (84 atoms): 20 s on 4 vCPUs (Intel Xeon).", "r²SCAN+D4 single point, 3 runs (84 atoms): from 43 s (8 k-points, spin-polarised) to 54 s (36 k-points) on 16 vCPUs (AMD EPYC), summing to 2.4 min.", "r²SCAN+D4 relaxation, 2 runs (84 atoms): 30 s (4 k-points, 7 steps) and 62 s (8 k-points, 8 steps) on 16 vCPUs (AMD EPYC).", "r²SCAN+D4 single point with band energies, 3 runs (84 atoms, 8 k-points): from 80 s (bands at 27 k-points) to 2.0 min (bands at 38 k-points) on 16 vCPUs, summing to 5.2 min.", "Together these used 2.5 vCPU-hours."]}}